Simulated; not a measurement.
{"formula": "Fe6Zn2Ga", "space_group": "C2/m", "property": "magnetic ground state among collinear orders", "method": {"name": "r²SCAN", "program": "dft", "known_error": "On metals of V to Ni other than oxides and halides in our tests, it told rightly whether a magnet has a net moment or is an antiferromagnet in 82 of 96, made strong magnets' net moments 14% too large on average, and gave moments to 13 of 22 that have no magnetic order. Its competing phases and elements may have used any of our builds. Put on one zero, their energies agreed within 0.13 meV per atom in nine of ten, but about one magnetic run in fifty ended in another state."}, "notes": ["The moments are spins alone, and a site's is that within a sphere whose radius is about 0.4 of its atom's shortest bond.", "A label such as Fe1 counts that element's sites, in the structure's order.", "Moments that are too large can reverse the polarisation's sign, as they do in iron.", "r²SCAN puts the magnetic metals Cr, Fe and Co too low in energy beside many of their compounds, so one that has been made can seem unstable, most of all where that element is among its competing phases.", "In our tests r²SCAN made most magnetic metals' net moments too large, a few by over half. A weak moment can be several times too large, and even a large one may not be real."], "caution": "Some of these results are doubtful; see the notes after them.", "structure": {"cell": {"a": 4.46, "b": 13.061, "c": 4.315, "beta": 117.57}, "sites": [["Fe", "4i", 0.3483, 0, 0.1732], ["Fe", "8j", 0.1592, 0.3328, 0.3348], ["Zn", "4g", 0, 0.1651, 0], ["Ga", "2c", 0, 0, 0.5]], "relaxed_in": "r²SCAN", "starting_structure": "a calculated one from the Alexandria database"}, "values": {"magnetic_order": "ferromagnetic", "kind_of_order_is_decided_in_this_method": true, "net_moment_μB_per_formula_unit": 15.12, "magnetisation_T": 1.58, "site_moments_μB": {"Fe1": 2.66, "Fe2": 2.7, "Zn": -0.09, "Ga": -0.11}, "spin_polarisation_at_fermi_level_percent": -36, "list_of_orders": [{"order": "parallel spins", "energy_meV_per_magnetic_atom": 0}, {"order": "spins opposed in none of the Fe1–Fe1 pairs at 2.43 Å, none at 2.50 Å, none of the Fe1–Fe2 pairs at 2.51 Å and all of the Fe2–Fe2 pairs at 2.51 Å", "energy_meV_per_magnetic_atom": 98}, {"order": "spins opposed in none of the Fe1–Fe1 pairs at 2.43 Å, none at 2.50 Å, none of the Fe1–Fe2 pairs at 2.51 Å and half of the Fe2–Fe2 pairs at 2.51 Å", "energy_meV_per_magnetic_atom": 101}, {"order": "spins opposed in all of the Fe1–Fe1 pairs at 2.43 Å, none at 2.50 Å, none of the Fe1–Fe2 pairs at 2.51 Å and none of the Fe2–Fe2 pairs at 2.51 Å", "energy_meV_per_magnetic_atom": 120}]}, "ground_state": {"method": "r²SCAN", "program": "dft", "energy_above_hull_meV_per_atom": 88}, "notes_on_the_results": {"notes": ["By their coarse meshes of k-points, the list's energies can be several meV off.", "The polarisation is averaged over about 0.1 eV, and is negative since it favours the minority spin.", "In a separate calculation of its elastic constants at 0 K, a strain lowered the structure's energy, so it came out mechanically unstable. These values are for it undistorted.", "This is the lowest state found from 19 collinear starts. The list's distances and energies, per Fe, are from rougher runs with fewer k-points, on the structure relaxed from parallel spins. With the two compared states relaxed and with the full k-points, the best other state of this shape lies 93 meV per Fe higher. One opposed order ends in a cell of another shape, which differs from this one by a strain of up to 11%, and lies 21 meV per Fe above this state. That isn't a coupling of the spins. An order that turns over less often, as with two layers up and two down, or unevenly, as with one spin in four, lies closer to parallel spins, at +78 meV per Fe with the full k-points, but isn't counted as the best other state. The list leaves out further states, from +130 up."]}}